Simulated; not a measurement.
{"formula": "PtSbP", "space_group": "P2_1/c", "property": "Mössbauer parameters", "of": {"nucleus": "121Sb"}, "method": {"name": "r²SCAN", "program": "dft", "known_error": "In our tests its isomer shifts missed 16 measured ones by 0.5 mm/s on average, and its quadrupole couplings missed 83 measured ones of various elements, three of them Sb's, by 10% in the median."}, "notes": ["The parameters are for atoms at rest. Velocities are for the γ ray of 37.13 keV. The coupling is eQVzz, for the ground level's tabulated quadrupole moment Q of −543 mb (Stone, IAEA, INDC(NDS)-0833, 2021).", "The isomer shift is against InSb, from the density at the nucleus by a straight line that is fitted to the measured shifts of 16 sites. In our tests that line put InSb itself at +0.47 mm/s, and not at zero. How well it ranks similar crystals hasn't been tested.", "Spin–orbit coupling is left out, which can move the gradients at and beside Pt and Sb. In our tests it moved some heavy elements' by next to nothing, and Bi's in Bi₂Se₃ by over half.", "Where the asymmetry is near 1, the signs and Vzz's axis say little."], "caution": "The crystal's structure or ground state is in some doubt; see the notes after the results.", "structure": {"cell": {"a": 6.307, "b": 6.125, "c": 6.3, "beta": 103.03}, "sites": [["Pt", "4e", 0.2271, 0.0187, 0.2416], ["Sb", "4e", 0.3455, 0.6197, 0.154], ["P", "4e", 0.1386, 0.125, 0.8603]], "relaxed_in": "r²SCAN", "starting_structure": "a calculated one from the Alexandria database"}, "values": {"sites": {"Sb": {"isomer_shift_mm_per_s": 0.01, "quadrupole_coupling_mm_per_s": -4.65, "Vzz_1e21_V_per_m2": 10.6, "asymmetry": 0.86, "Vzz_axis": "towards a neighbouring P"}}}, "ground_state": {"method": "r²SCAN", "program": "dft", "energy_above_hull_meV_per_atom": 104, "magnetic_order": "none"}, "notes_on_the_results": {"notes": ["By Löwdin's projections, Sb's valence shell holds 1.67 s and 3.22 p electrons, of which the p orbital along the axis of Vzz holds 0.94 electrons, and the two across it 1.14 each on average. These counts move charge from anions to cations, so they compare only between sites with like neighbours, and to about 0.03 electron. In our tests such counts followed large changes of a gradient, but not always those of about 10%. In a few test crystals an s electron was worth about −19 mm/s of shift, and a p electron +1.", "The remaining notes are on the crystal's structure and ground state.", "Another structure of this formula, one built by analogy with a form of PtBiSb, in space group P2_13, lies 22 meV per atom below the crystal."]}, "run_times": {"this_property": ["r²SCAN single point with electric field gradients, 2 runs (12 atoms): 7 s (384 k-points) and 37 s (768 k-points) on 16 vCPUs.", "r²SCAN single point (12 atoms, 384 k-points): 29 s on 16 vCPUs (Intel Xeon).", "Together these used 19 vCPU-minutes."]}}